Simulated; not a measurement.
{"formula": "CdSnAs2", "space_group": "I-42d", "property": "relaxed structure and ground state", "method": {"name": "HSEsol", "program": "dft", "in_general": "The crystal is relaxed with density functional theory in a plane-wave PAW code, using HSEsol, a hybrid of PBEsol with a quarter of exact exchange at short range, with spin. DFT starts from a learned potential's guess (PET-MAD or PET-OMat) where that lies near the starting structure, and from the starting structure too where the guess goes far. A few collinear magnetic orders are tried wherever a moment survives, and the relaxation keeps the starting symmetry unless such an order lowers it. All this is at 0 K, for perfectly ordered crystals, without zero-point energy, spin–orbit coupling, a Hubbard U or long-range dispersion forces. Here r²SCAN relaxes each crystal first and searches its magnetic orders. HSEsol then relaxes it again on a coarser k-mesh, and its energy is corrected to the usual mesh by the change that r²SCAN shows between the two. In HSE06, where we tested it, that leaves an error of about 2 meV per atom in an insulator, and up to 20 in a metal. Where both functionals give a crystal no moments and a gap of over 0.15 eV, and r²SCAN shows that the coarser mesh displaces its structure, that is corrected in the same way.", "caveats": ["HSEsol keeps HSE06's screening length, which HSE06's authors chose partly by its agreement with 13 solids' measured band gaps, and this crystal may have been among them."]}, "structure": {"cell": {"a": 6.079, "c": 11.908}, "sites": [["Cd", "4a", 0, 0, 0], ["Sn", "4b", 0, 0, 0.5], ["As", "8d", 0.2543, 0.25, 0.125]], "relaxed_in": "HSEsol", "starting_structure": "a calculated one from the Materials Project", "before_relaxation": {"space_group": "I-42d", "cell": {"a": 6.146, "c": 12.042}, "sites": [["Cd", "4a", 0, 0, 0], ["Sn", "4b", 0, 0, 0.5], ["As", "8d", 0.2546, 0.25, 0.125]]}}, "values": {"volume_Å3_per_atom": 27.51, "density_g_per_cm3": 5.75, "formation_energy_eV_per_atom": -0.176, "band_gap_eV": 0.25, "least_direct_gap_eV": 0.25, "magnetic_order": "none"}, "notes_on_the_results": {"notes": ["Relaxed CdSnAs₂: space group I-42d, 8 atoms in the primitive cell, 27.51 Å³ per atom, 5.75 g/cm³", "Neighbours: Cd has 4 As at 2.63 Å [CdAs₄ tetrahedron]. Sn has 4 As at 2.60 Å [SnAs₄ tetrahedron]. As has 2 Sn at 2.60 Å and 2 Cd at 2.63 Å.", "Formation energy: −0.176 eV per atom, from hcp Cd (space group P6_3/mmc), grey Sn (space group Fd-3m) and black As (space group Cmce; HSEsol puts this form 19 meV per atom lower than grey As).", "Magnetism: no moments.", "r²SCAN had relaxed the crystal to 28.37 Å³ per atom.", "Band gap (HSEsol): 0.25 eV, direct, at Γ. On this structure r²SCAN's gap is 0.06 eV, and direct."]}, "run_times": {"this_calculation": ["r²SCAN single point, 6 runs (8 atoms): from 6 s (147 k-points, light settings) to 35 s (36 k-points, spin-polarised) on 4 vCPUs, summing to 1.7 min.", "r²SCAN relaxation (8 atoms, 200 k-points, 4 steps): 38 s on 4 vCPUs (AMD EPYC).", "HSEsol relaxation (8 atoms, 75 k-points, 4 steps): 2.4 min on 16 vCPUs (AMD EPYC).", "r²SCAN single point with band energies (8 atoms, 200 k-points, bands at 112 k-points): 9 s on 16 vCPUs (AMD EPYC).", "r²SCAN single point with band energies, 2 runs (8 atoms, 200 k-points, bands at 3 k-points): 12 s each on 4 vCPUs (AMD EPYC).", "HSEsol single point (8 atoms, 75 k-points): 22 s on 16 vCPUs (AMD EPYC).", "HSEsol single point with band energies, 3 runs (8 atoms, 75 k-points, bands at 3 k-points): 41 to 84 s each on 16 vCPUs, summing to 3.1 min.", "Together these used 1.8 vCPU-hours."]}}